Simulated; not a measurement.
{"formula": "KLiCN2", "space_group": "P2/c", "property": "electric field gradients and quadrupole couplings", "method": {"name": "r²SCAN", "program": "dft", "known_error": "In our tests on 74 crystals, 83 quadrupole couplings of various elements lay typically 10% from the measured ones, and within 25% four times in five, though small ones can be far off."}, "notes": ["The gradients are for atoms at rest. Vzz is the tensor's principal value of largest size. A coupling is the size of eQVzz/h, for the isotope's tabulated quadrupole moment Q (Stone, IAEA, INDC(NDS)-0833, 2021).", "The remaining notes are on the crystal's structure and ground state.", "The gap in r²SCAN is typically 20 to 30% too narrow, by our tests."], "caution": "Some of these results are doubtful; see the notes after them.", "values": {"sites": {"K": {"Vzz_1e21_V_per_m2": 1.91, "asymmetry": 0.61, "isotope": "39K", "quadrupole_coupling_size_MHz": 2.78, "highest_NQR_line_MHz": 1.47}, "Li": {"Vzz_1e21_V_per_m2": 0.22, "asymmetry": 0.81, "isotope": "7Li", "quadrupole_coupling_size_MHz": 0.214, "highest_NQR_line_MHz": 0.118}, "C": {"Vzz_1e21_V_per_m2": -3.96, "asymmetry": 0.08}, "N": {"Vzz_1e21_V_per_m2": 1.69, "asymmetry": 0.13, "Vzz_axis": "towards a neighbouring C", "isotope": "14N", "quadrupole_coupling_size_MHz": 0.835, "highest_NQR_line_MHz": 0.654}}}, "structure": {"cell": {"a": 5.657, "b": 4.207, "c": 5.969, "beta": 105}, "sites": [["K", "2e", 0, 0.2394, 0.25], ["Li", "2f", 0.5, 0.9849, 0.25], ["C", "2b", 0.5, 0.5, 0], ["N", "4g", 0.3422, 0.29, 0.9663]], "relaxed_in": "r²SCAN", "starting_structure": "a calculated one from the Alexandria database"}, "ground_state": {"method": "r²SCAN", "program": "dft", "energy_above_hull_meV_per_atom": 49, "magnetic_order": "none"}, "notes_on_the_results": {"notes": ["Among the atoms of N, Vzz lies along 2 different directions.", "By Löwdin's projections, N's p orbital along the axis of Vzz holds 1.39 electrons, and the two across it 1.47 each on average. These counts move charge from anions to cations, so they compare only between sites with like neighbours, and to about 0.03 electron. In our tests an imbalance of under 0.2 electron followed the gradient poorly.", "Where the asymmetry is near 1, Vzz's sign and axis say little."]}, "run_times": {"this_property": ["r²SCAN single point with electric field gradients (10 atoms, 280 k-points): 13 s on 4 vCPUs (Intel Xeon).", "r²SCAN single point (10 atoms, 280 k-points): 23 s on 4 vCPUs (Intel Xeon).", "Together these used 2.4 vCPU-minutes."]}}